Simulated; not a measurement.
{"title": "In(CH₃)₂* → InCH₃* + CH₃*, at the two atoms of one dimer (Si–In(CH₃)₂ and Si–CH₃) on Si₀.₅Ge₀.₅(001)-2×1, strained to the lattice of Si (−2.0%)", "sort": "decomposition of an adsorbed fragment", "process": "epitaxy on Si₀.₅Ge₀.₅ from the vapour, or its doping, pretreatment or contamination", "equation": "In(CH₃)₂* → InCH₃* + CH₃*", "surface": "Si₀.₅Ge₀.₅(001)-2×1, strained to the lattice of Si (−2.0%): rows of dimers, eight to a cell. It is clean but for the reacting site. The site is the two atoms of one dimer (Si and Si), of which the first bears In(CH₃)₂ and the second CH₃. In the equation, * marks a group on the surface.", "series": [{"series": "decomposition of an adsorbed fragment, as the crystal changes (reaction: In(CH₃)₂* → InCH₃* + CH₃*; face: (001)-2×1; cover of the other sites: none; other atom's group: CH₃; strain: that of growth on Si; at the two atoms of one dimer (Si–In(CH₃)₂ and Si–CH₃))", "what_changes": "the crystal", "here": "Si₀.₅Ge₀.₅"}, {"series": "decomposition of an adsorbed fragment, as the reaction changes (crystal: Si₀.₅Ge₀.₅; face: (001)-2×1; cover of the other sites: none; site: the two atoms of one dimer; other atom's group: CH₃; strain: that of growth on Si)", "what_changes": "the reaction", "here": "In(CH₃)₂* → InCH₃* + CH₃*, at the two atoms of one dimer (Si–In(CH₃)₂ and Si–CH₃)"}], "method": {"slab": "The slab has 7 atomic layers, and was built, before its strain, at the weighted mean of the r²SCAN+rVV10 lattice constants of Si and Ge. Its atoms are in one fixed random arrangement, apart from the site's, and other arrangements would give other values. Its lowest two layers are held, as is the underside's ending of H. The top's reconstruction and cover were chosen, and weren't tested against others. For this record DFT relaxed all but the 64 held atoms of the slab's 157 (InGe₅₅Si₅₇C₃H₄₁), in a periodic cell of 15.37 by 15.37 Å at 90° (2.36 nm²) that is 27.5 Å high.", "dft": "Plane-wave PAW DFT in our DFT code, with a cutoff of 510 eV (around which the plane waves fade out), the single k-point (0.25, 0.25), Gaussian smearing of 0.02 eV and a dipole correction. Structures were converged on r²SCAN+rVV10's own forces, to 0.03 eV/Å unless a doubt says otherwise, by our optimiser, in which a learned potential only chooses the next point. Each energy is then a single point with a search for lower electronic states, magnetic ones included. The values in HSE06-D3(BJ), rev-vdW-DF2 and RPBE are such single points on r²SCAN+rVV10's structures, and not those methods' own minima or saddles. RPBE has no dispersion term, so can put a state that dispersion binds, as it does a large adsorbed molecule, far too high.", "search": "Paths were searched with the potential PET-MAD (PET-MAD-S 1.6, learned from r²SCAN without spin), with D3(BJ) added. From 7 choices of reacting atoms it relaxed 97 poses with the bonds half made, tried to climb from 18 of them to saddles, and drove the bonds from 26 other starts, and found 8 paths, repeats included. The choices were of these sorts: the group's CH₃ moves to a surface Ge atom that is two bonds from its site, and its In atom bonds to a surface Si atom that is bonded to its site; the group's CH₃ moves to a surface Ge atom that is two bonds from its site, and its In atom bonds to a surface Si atom that is two bonds from its site; the group's CH₃ moves to a surface Si atom that is two bonds from its site, and its In atom bonds to a surface Si atom that is bonded to its site; the group's CH₃ moves to a surface Si atom that is two bonds from its site, and its In atom bonds to a surface Ge atom that is two bonds from its site; the group's CH₃ moves to a surface Si atom that is three or more bonds from its site, and its In atom bonds to a surface Si atom that is bonded to its site; the group's CH₃ moves to a surface Si atom that is three or more bonds from its site, and its In atom bonds to a surface Ge atom that is two bonds from its site; the group's CH₃ moves to a surface Si atom that is three or more bonds from its site, and its In atom bonds to a surface Si atom that is two bonds from its site. 4 of the lowest paths were then tried in DFT. The record gives one that runs downhill from the gas if there is one, and otherwise the lowest, preferring those without side reactions. Each saddle has a negative curvature in DFT, and was followed down on both sides. A lower path, or another reaction altogether, may exist.", "zero_point_terms": "They are harmonic, from the vibrations of 18 atoms at and around the reacting bonds, with all the others held. Each is for r²SCAN+rVV10's own states, and needn't suit a method whose value is between others.", "warnings": "The optimiser's points go through the program's interface for dynamics, which can warn of a trajectory's energy whenever the search jumps to an unrelated structure. A real change of electronic state at a given structure shows against its single point, and is then listed as a doubt."}, "known_errors": ["This sort of step missed our check against measurements. Against a barrier that we estimated from the measured lifetime of SiH₃ on Si(001) and an assumed prefactor, with zero-point terms added and the lowest of our mechanisms, r²SCAN+rVV10 was 0.34 eV too low (36% of its size). On the same structures the error was 0.34 eV (37%) in HSE06-D3(BJ), 0.53 eV (56%) in rev-vdW-DF2, 0.40 eV (43%) in RPBE.", "In 94 random steps of this kind, a second search with two to four times the tries found a path more than 0.1 eV lower, or one with no barrier, in 6, where barriers averaged 1.0 eV. Six slower ones hadn't ended, and neither search can find a mechanism that wasn't among its routes.", "On our structures, mostly of non-metals, VASP's single points repeated 133 of r²SCAN+rVV10's barriers to 0.008 eV on average (1% of their mean size), and 159 reaction energies to 0.012 eV (1%). A finer k-mesh moved such values by under 0.01 eV on average (under 1%), and by 0.17 eV at most.", "Energies are electronic ones, extrapolated to no smearing, with no zero-point, thermal or entropy terms and no spin–orbit coupling. They hold for this slab and coverage, and the slab's size wasn't varied for this case."], "doubts": ["Some of these results are doubtful; see the notes after them."], "reacting_bonds": {"site_and_mechanism": "the group's CH₃ moves to a surface Si atom that is three or more bonds from its site, and its In atom bonds to a surface Si atom that is two bonds from its site", "bonds_to_form": ["C150–Si10", "In149–Si15"], "bonds_to_break": ["In149–C150"]}, "outcome": "One saddle was found on the path.", "values": [{"quantity": "barrier", "definition": "The energy of the saddle less that of the surface before the step.", "eV": {"r²SCAN+rVV10": 0.11, "HSE06-D3(BJ)": 0.01, "rev-vdW-DF2": 0.13, "RPBE": 0.22}, "agreement": "The slab's 3 methods with dispersion span 0.12 eV, or 109% of r²SCAN+rVV10's value.", "zero_point_term_to_add_eV": {"r²SCAN+rVV10": -0.02}}, {"quantity": "reverse barrier", "definition": "The energy of the saddle less that of the path's end.", "eV": {"r²SCAN+rVV10": 1.51, "HSE06-D3(BJ)": 1.32, "rev-vdW-DF2": 1.16, "RPBE": 1.22}, "agreement": "The slab's 3 methods with dispersion span 0.35 eV, or 23% of r²SCAN+rVV10's value.", "zero_point_term_to_add_eV": {"r²SCAN+rVV10": -0.06}}, {"quantity": "reaction energy", "definition": "The energy of the path's end less that of the surface before the step. It's negative where the step releases energy. The product is the minimum in which this path ends, relaxed again from a start with unpaired spins, and may not be the lowest.", "eV": {"r²SCAN+rVV10": -1.4, "HSE06-D3(BJ)": -1.31, "rev-vdW-DF2": -1.03, "RPBE": -1.0}, "agreement": "The slab's 3 methods with dispersion agree on the sign, and span 0.37 eV, or 26% of r²SCAN+rVV10's value. RPBE, without dispersion, has the same sign as r²SCAN+rVV10.", "zero_point_term_to_add_eV": {"r²SCAN+rVV10": 0.04}}], "rate_constants": {"about": "log₁₀ of rates in s⁻¹ over one saddle at one site, by harmonic transition-state theory. Each takes its method's energies, and r²SCAN+rVV10's quantum vibrations of the atoms that the zero-point terms cover, with those under 50 cm⁻¹ raised to that. The spread is that of the methods with dispersion. It isn't the whole error, since tunnelling, other paths, anharmonic motion and the other atoms' entropy are left out. None is given where a barrier is too low for the theory, or from a molecule that the method binds by under 3kT. They haven't been checked against measurements, and aren't rates of growth or etching.", "tables": [{"of": "From the surface before the step over the saddle.", "rates": [{"celsius": 400, "log10_per_second": {"r²SCAN+rVV10": 11.9, "HSE06-D3(BJ)": null, "rev-vdW-DF2": 11.8, "RPBE": 11.1}}, {"celsius": 600, "log10_per_second": {"r²SCAN+rVV10": 12.1, "HSE06-D3(BJ)": null, "rev-vdW-DF2": 12.0, "RPBE": 11.5}}, {"celsius": 800, "log10_per_second": {"r²SCAN+rVV10": 12.2, "HSE06-D3(BJ)": null, "rev-vdW-DF2": 12.1, "RPBE": 11.7}}, {"celsius": 1000, "log10_per_second": {"r²SCAN+rVV10": 12.3, "HSE06-D3(BJ)": null, "rev-vdW-DF2": 12.2, "RPBE": 11.9}}]}, {"of": "Backwards from the path's end over the saddle.", "rates": [{"celsius": 400, "log10_per_second": {"r²SCAN+rVV10": 2.2, "HSE06-D3(BJ)": 3.6, "rev-vdW-DF2": 4.8, "RPBE": 4.4}, "spread_in_decades": 2.6}, {"celsius": 600, "log10_per_second": {"r²SCAN+rVV10": 4.8, "HSE06-D3(BJ)": 5.9, "rev-vdW-DF2": 6.8, "RPBE": 6.4}, "spread_in_decades": 2.0}, {"celsius": 800, "log10_per_second": {"r²SCAN+rVV10": 6.4, "HSE06-D3(BJ)": 7.3, "rev-vdW-DF2": 8.0, "RPBE": 7.7}, "spread_in_decades": 1.6}, {"celsius": 1000, "log10_per_second": {"r²SCAN+rVV10": 7.5, "HSE06-D3(BJ)": 8.2, "rev-vdW-DF2": 8.9, "RPBE": 8.6}, "spread_in_decades": 1.4}]}]}, "notes": ["A separate search over sites and conformers found no product of this equation alone that lies more than 0.05 eV below this path's.", "HSE06-D3(BJ)'s values are less sure, since the program warned of the surface before the step, the saddle and the path's end (dispersion reference change)."], "states": {"about": "All of these are r²SCAN+rVV10's, unless a key names another method. An atom's number is its place in the cell, and a bonded neighbour is any atom within about 1.3 times the sum of the covalent radii, which at a saddle can be a mere contact. Energies count from the surface before the step, with any arriving gas far away. An imaginary wavenumber is from DFT's curvature along a direction that the optimiser's model gave, so its size is a lower limit. Bader's charges are left out where their basins were doubtful, and on a slab with covalent bonds between like atoms, where their signs can mislead. Löwdin's are on another scale, and are too positive by the electrons that their orbitals miss, as their mean shows. Atoms' moments are Hirshfeld's. A slab's gap and edges are those of the whole thin slab at its k-points, surface states and underside included, so they aren't the material's own. Those points omit Γ, so they can overstate even the slab's gap, and serve only to compare states. The dipole is the whole cell's, and is positive where its positive end is on top.", "in_order": [{"state": "the surface before the step", "is": "a minimum", "energy_eV": 0.0, "lengths_Å": {"C150–Si10": 4.21, "In149–Si15": 2.95, "In149–C150": 2.17}, "bonded_neighbours_Å": {"Si10": "Si26 2.33, Si9 2.34, Ge22 2.35", "Si15": "Si27 2.38, Si31 2.38, Ge16 2.41, In149 2.95", "In149": "C150 2.17, C154 2.18, Si11 2.68, Si15 2.95", "C150": "H153 1.09, H151 1.09, H152 1.09, In149 2.17"}, "loewdin_charges_e": {"Si10": 0.25, "Si15": -0.1, "In149": 0.62, "C150": -0.76, "mean of all atoms": 0.03}, "gap_eV": {"r²SCAN+rVV10": 0.78, "HSE06-D3(BJ)": 1.17}, "band_edges_from_the_vacuum_eV": {"r²SCAN+rVV10": {"highest_filled": -5.09, "lowest_empty": -4.31}, "HSE06-D3(BJ)": {"highest_filled": -5.26, "lowest_empty": -4.09}}, "dipole_e_Å": -0.02}, {"state": "the path's start", "is": "a minimum", "energy_eV": 0.0, "lengths_Å": {"C150–Si10": 4.24, "In149–Si15": 2.95, "In149–C150": 2.17}}, {"state": "the saddle", "is": "a saddle", "energy_eV": 0.11, "lengths_Å": {"C150–Si10": 2.78, "In149–Si15": 3.65, "In149–C150": 2.26}, "angles_deg": {"In149–C150–Si10": 149, "C150–In149–Si15": 110}, "imaginary_wavenumber_per_cm": 65, "bonded_neighbours_Å": {"Si10": "Si26 2.33, Si9 2.40, Ge22 2.37", "Si15": "Si27 2.38, Si31 2.38, Ge16 2.40", "In149": "C154 2.16, C150 2.26, Si11 2.58", "C150": "H152 1.09, H151 1.09, H153 1.09, In149 2.26"}, "loewdin_charges_e": {"Si10": 0.3, "Si15": -0.15, "In149": 0.72, "C150": -0.74, "mean of all atoms": 0.03}, "gap_eV": {"r²SCAN+rVV10": 0.85, "HSE06-D3(BJ)": 1.24}, "dipole_e_Å": 0.25}, {"state": "the path's end", "is": "a minimum", "energy_eV": -1.4, "lengths_Å": {"C150–Si10": 1.88, "In149–Si15": 2.65, "In149–C150": 4.17}, "bonded_neighbours_Å": {"Si10": "C150 1.88, Si26 2.35, Si9 2.40, Ge22 2.39", "Si15": "Si27 2.36, Si31 2.36, Ge16 2.46, In149 2.65", "In149": "C154 2.16, Si15 2.65, Si11 2.66", "C150": "H153 1.09, H152 1.09, H151 1.09, Si10 1.88"}, "loewdin_charges_e": {"Si10": 0.39, "Si15": -0.07, "In149": 0.54, "C150": -0.72, "mean of all atoms": 0.03}, "moments_muB": {"cell": 0.0, "Si9": 0.57, "Ge16": -0.54}, "gap_eV": {"r²SCAN+rVV10": 0.71, "HSE06-D3(BJ)": 1.03}, "dipole_e_Å": 0.4}]}, "structures": {"about": "Positions in Å of the reacting groups and the atoms that hold them, with the vacuum along +z. The slab is periodic in its plane, so two bonded atoms may be printed a cell apart. The minima and saddles are r²SCAN+rVV10's.", "the path's start": "Si9 0.56 7.78 15.52; Si10 2.80 7.70 14.83; Si11 8.38 7.84 15.41; Si15 8.23 11.42 15.47; Ge16 10.56 11.55 14.86; Ge22 3.76 5.64 14.22; Si26 3.68 9.70 14.03; Si27 7.89 9.62 13.96; Si31 7.79 13.31 14.10; In149 7.60 9.35 17.48; C150 5.44 9.27 17.74; H151 4.96 8.98 16.81; H152 5.24 8.51 18.50; H153 5.04 10.22 18.08; C154 9.00 9.72 19.10", "the saddle": "Si9 0.60 7.77 15.60; Si10 2.91 7.74 14.96; Si11 8.38 7.77 15.32; Si15 8.20 11.45 15.53; Ge16 10.51 11.57 14.88; Ge22 3.73 5.67 14.14; Si26 3.66 9.72 13.98; Si27 7.87 9.66 14.00; Si31 7.81 13.30 14.08; In149 7.04 8.53 17.39; C150 4.88 8.09 16.89; H151 5.01 7.78 15.86; H152 4.52 7.28 17.53; H153 4.31 9.02 17.01; C154 7.40 9.26 19.39", "the path's end": "Si9 0.78 7.75 15.20; Si10 3.17 7.74 15.30; Si11 8.39 7.87 15.33; Si15 8.40 11.42 15.31; Ge16 10.86 11.55 15.26; Ge22 3.72 5.72 14.16; Si26 3.70 9.66 14.05; Si27 7.90 9.63 13.86; Si31 7.81 13.36 14.09; In149 7.52 9.67 17.09; C150 3.82 7.76 17.07; H151 4.91 7.67 17.07; H152 3.41 6.91 17.63; H153 3.54 8.68 17.59; C154 6.23 9.86 18.82"}, "notes_on_the_results": {"doubts": ["A further relaxation, which began with an unpaired electron on each lone dangling bond, lowered the path's end by 0.14 eV in r²SCAN+rVV10, and the values use that form. The way to it wasn't calculated, and any other state with two such bonds may be too high by about as much.", "The search met a form of the surface 0.25 eV below the one that it began from, and energies count from the lower. A state that doesn't share that form may be too high by about as much."]}, "run_times": ["relaxations with the learned potential PET-MAD and D3(BJ) (157 atoms): 76 s on 8 vCPUs (Intel Xeon).", "r²SCAN+rVV10 relaxation in our DFT code, with the learned potential PET-MAD choosing the steps, 18 runs (157 to 159 atoms): 94 to 631 s each on 16 vCPUs (AMD EPYC, Intel Xeon).", "r²SCAN+rVV10 single point in our DFT code, with a search for lower electronic states, 19 runs (157 atoms): 188 to 986 s each on 16 vCPUs (AMD EPYC, Intel Xeon, Intel Xeon 6975P-C).", "search for the step's paths with the learned potential PET-MAD and D3(BJ) (157 atoms): 6,614 s on 16 vCPUs (AMD EPYC).", "r²SCAN+rVV10 search for saddles and their ends in our DFT code, with the learned potential PET-MAD choosing the steps (157 atoms): 2,613 s on 16 vCPUs (AMD EPYC).", "rev-vdW-DF2 single point in our DFT code, with a search for lower electronic states (157 atoms): 121 s on 16 vCPUs (AMD EPYC).", "RPBE single point in our DFT code, with a search for lower electronic states (157 atoms): 463 s on 16 vCPUs (AMD EPYC).", "HSE06-D3(BJ) single point in our DFT code, with a search for lower electronic states (157 atoms): 40 s on one H100.", "rev-vdW-DF2 single points on 2 structures in our DFT code, with a search for lower electronic states (157 atoms): 419 s on 16 vCPUs (AMD EPYC).", "RPBE single points on 2 structures in our DFT code, with a search for lower electronic states (157 atoms): 323 s on 16 vCPUs (AMD EPYC).", "HSE06-D3(BJ) single points on 2 structures in our DFT code, with a search for lower electronic states (157 atoms): 71 s on one H100.", "r²SCAN+rVV10 force constants by finite differences in our DFT code, 3 runs (157 atoms): 2,039 to 10,691 s each on 16 vCPUs (AMD EPYC, Intel Xeon).", "search for the lowest product with the learned potential PET-MAD and D3(BJ) (157 atoms): 454 s on 16 vCPUs (Intel Xeon)."]}